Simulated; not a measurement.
{"formula": "Li4(OH)3Cl", "space_group": "P2_1/m", "property": "orbital make-up of the electronic states", "method": {"name": "r²SCAN, with Löwdin's projections of the states", "program": "our DFT code", "known_error": "In our tests on 61 crystals, our DFT code and VASP agreed within 0.05 eV on a centre and 1 point on a share nine times in ten, but another choice of orbitals often changes a share by 10 to 60% of itself, and typically moves a centre by 0.1 eV, or by 0.3 for an early metal's d and 0.7 for a metal's p."}, "notes": ["Our DFT code projects the states on free atoms' orbitals, made orthogonal by Löwdin's method, and our own script averages over energy, so counts and shares are approximate.", "A shell's centre is the mean energy of the middle 80% of its filled states, over all its element's atoms, and its marks are the means around their 10% and 90% points. Its count includes its share of the bonds, so a formally empty shell has one too.", "What a shell has below the lowest energy that is counted, as in the 2s bands of N, O and F, is left out, so its count can be short.", "Energies are from the valence-band top, and states are counted down to −12 eV. A shell may have gaps between its marks, so its centre is a mean and needn't be a level. Weight in a distant band can pull a mark far out, and the centre too.", "The shares of the highest filled and the lowest empty state are means over any states that are degenerate with them. Those within 0.3 eV can differ, since a flatter band nearby can outweigh that state.", "The remaining notes are on the crystal's structure and ground state.", "The gap in r²SCAN is typically 20 to 30% too narrow, by our tests."], "caution": "Some of these results are doubtful; see the notes after them.", "structure": {"cell": {"a": 5.345, "b": 7.342, "c": 6.177, "beta": 93.39}, "sites": [["Li", "2e", 0.0696, 0.25, 0.419], ["Li", "2e", 0.3933, 0.25, 0.1693], ["Li", "4f", 0.3516, 0.5162, 0.6435], ["O", "2e", 0.751, 0.25, 0.2483], ["O", "4f", 0.2864, 0.0499, 0.3443], ["H", "2e", 0.8361, 0.25, 0.115], ["H", "4f", 0.187, 0.5384, 0.2625], ["Cl", "2e", 0.1733, 0.25, 0.8207]], "relaxed_in": "r²SCAN", "starting_structure": "a calculated one from the Materials Project"}, "values": {"filled_shells": {"O 2p": {"electrons_per_atom": 5.3, "centre_eV": -1.54, "lower_mark_eV": -4.4, "upper_mark_eV": -0.2}, "H 1s": {"electrons_per_atom": 0.3, "centre_eV": -4.32, "lower_mark_eV": -4.8, "upper_mark_eV": -4.0}, "Cl 3p": {"electrons_per_atom": 5.7, "centre_eV": -1.45, "lower_mark_eV": -2.0, "upper_mark_eV": -0.7}}, "shares_within_0.3_eV_of_the_valence_band_top_percent": {"O 2p": 92, "Cl 3p": 6, "the rest": 2}, "shares_within_0.3_eV_of_the_conduction_band_bottom_percent": {"H 1s": 11, "O 2p": 4, "Cl 3p": 1, "the rest": 85}, "shares_of_the_highest_filled_state_percent": {"O 2p": 95, "Cl 3p": 4, "the rest": 1}, "shares_of_the_lowest_empty_state_percent": {"H 1s": 10, "O 2p": 3, "the rest": 87}}, "ground_state": {"method": "r²SCAN", "program": "our DFT code", "energy_above_hull_meV_per_atom": 0, "magnetic_order": "none"}, "notes_on_the_results": {"notes": ["The rest of the states lies in shells that aren't named, such as most elements' outer s, or in no orbital, as between the atoms. At the conduction-band bottom it is so large that the named shells are a poor description. Most metals' empty p shells aren't projected on, so their neighbours' counts and shares take in part of that weight."]}, "run_times": {"this_property": ["Our DFT code, r²SCAN single point with density of states (22 atoms, 80 k-points, 792-point k-mesh for the density of states): 22 s on 16 vCPUs (AMD EPYC)."]}}